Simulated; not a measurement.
{"formula": "HfTaFe2", "space_group": "P4/mmm", "property": "electric field gradients and quadrupole couplings", "method": {"name": "r²SCAN", "program": "dft", "known_error": "In our tests on 74 crystals, none a known magnet or with a U, 83 quadrupole couplings lay typically 10% from the measured ones, but small ones can be far off, and in four salts with nearly degenerate d orbitals Fe's Mössbauer splittings were mostly 1.6 to 3 times too large."}, "notes": ["The gradients are for atoms at rest. Vzz is the tensor's principal value of largest size. A coupling is the size of eQVzz/h, for the isotope's tabulated quadrupole moment Q (Stone, IAEA, INDC(NDS)-0833, 2021).", "Spin–orbit coupling is left out, which can move the gradients at and beside Hf and Ta. In our tests it moved some heavy elements' by next to nothing, and Bi's in Bi₂Se₃ by over half.", "The gradients are those of the magnetic state, whose order, uneven filling of the orbitals or slight distortion can give a site a gradient or an asymmetry that the structure's symmetry forbids. Where it makes a site's atoms differ, the largest is given. An NQR line leaves out the hyperfine field of that order, which would split it.", "The remaining notes are on the crystal's structure and ground state.", "r²SCAN puts the magnetic metals Cr, Fe and Co too low in energy beside many of their compounds, so one that has been made can seem unstable, most of all where that element is among its competing phases.", "r²SCAN can give a metal moments that are too large, or that the real one lacks, and can choose the wrong order."], "caution": "Some of these results are doubtful; see the notes after them.", "structure": {"cell": {"a": 4.415, "c": 3.047}, "sites": [["Hf", "1a", 0, 0, 0], ["Ta", "1c", 0.5, 0.5, 0], ["Fe", "2e", 0, 0.5, 0.5]], "relaxed_in": "r²SCAN", "starting_structure": "a calculated one from the Alexandria database"}, "values": {"sites": {"Hf": {"Vzz_1e21_V_per_m2": 9.94, "asymmetry": 0.0, "Vzz_axis": "along c", "isotope": "177Hf", "quadrupole_coupling_size_MHz": 810, "highest_NQR_line_MHz": 174}, "Ta": {"Vzz_1e21_V_per_m2": -1.02, "asymmetry": 0.0, "isotope": "181Ta", "quadrupole_coupling_size_MHz": 78.5, "highest_NQR_line_MHz": 16.8}, "Fe": {"Vzz_1e21_V_per_m2": 0.64, "asymmetry": 0.96}}}, "ground_state": {"method": "r²SCAN", "program": "dft", "energy_above_hull_meV_per_atom": 118, "magnetic_order": "antiferromagnetic"}, "notes_on_the_results": {"notes": ["At Ta and Fe, a coarser mesh of k-points may change the gradient by up to a quarter, or by 0.04 × 10²¹ V/m² where it is small.", "Where the asymmetry is near 1, Vzz's sign and axis say little."]}, "run_times": {"this_property": ["r²SCAN single point with electric field gradients, 2 runs (8 atoms, spin-polarised): 52 s (1,600 k-points) and 96 s (3,380 k-points) on 16 vCPUs (Intel Xeon)."]}}